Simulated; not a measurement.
{"material": "P2₁3 CoSi(100) on Fm-3m TaC(100)", "family": "joints between two conductors", "design": {"substrate": "TaC", "film": "CoSi", "fit": 1}, "method": "One abrupt interface between two stoichiometric slabs in vacuum, at 0 K, with the film strained to the substrate. Indices are on the axes of each space group's standard setting. Each crystal was relaxed beforehand in r²SCAN+rVV10 in VASP. The learned potential PET-MAD ranked its faces and endings, and with D3 chose the arrangement, and but for magnetic metals and some other magnets set the film's thinning and inner displacements and each slab's far face, which DFT holds as they are. r²SCAN+rVV10 in our DFT code (PAW, 480 eV, dipole correction) relaxed up to 6 Å on each side of the interface, and the same atoms of each slab alone, for up to three pairs of endings. The values are those of the pair with the highest work of separation less the cost of its two cuts, which is the potential's less what the bare slabs gain in DFT.", "check_against_measurements": {"summary": "The works were compared with published values for 30 pairs. The 6 pairs of solid elements, whose values rest on estimated surface energies, were 0.27 J/m² off (root mean square), but the 24 of a metal on a carbide, nitride or boride, mostly measured as liquid drops and then raised by 28% (the median by which the solid metals' calculated surface energies exceed their liquids' measured surface tensions), were 1.3 J/m² too high on average, and their differences hardly beat predicting none (1.15 against 1.26 J/m²). The work functions of 41 faces, nearly all of elements, were 0.31 eV off, and 0.11 eV too low on average. Works between other compounds, and the distance, are unchecked. About a fifth of the library was added after this comparison: most of its magnets, ordered alloys and semimetals, every crystal of over 24 atoms, and those with Pr, Nd or a noble gas.", "properties": {"work of separation": {"bar": "missed, with an error in a change of 1.18 J/m², against a bar of 0.45 and 1.44 for predicting no change", "least_change_taken_as_resolved": "1.45 J/m²"}, "contact potential": {"bar": "missed, with an error in a change of 0.41 eV, against a bar of 0.30 and 0.82 for predicting no change", "least_change_taken_as_resolved": "0.45 eV"}}}, "warnings": ["Nothing tests how far the two crystals would react in time, or whether this interface could be grown. Other faces, endings or oxygen contents can give very different values."], "substrate": {"formula": "TaC", "space_group": "Fm-3m", "lattice_lengths_A": [4.455, 4.455, 4.455], "face": "(100)", "cells_in_the_ending": 1, "outer_planes_before_relaxing": "TaC, TaC at 2.2 Å", "on_the_relaxed_bare_face": "each element's outermost atom lies at a depth of 0.0 Å for C and 0.2 Å for Ta", "bare_work_function_eV": 3.59}, "film": {"formula": "CoSi", "space_group": "P2_13", "lattice_lengths_A": [4.376, 4.376, 4.376], "face": "(100)", "cells_in_the_ending": 1, "outer_planes_before_relaxing": "CoSi, CoSi at 0.9 Å, CoSi at 2.2 Å", "on_the_relaxed_bare_face": "each element's outermost atom lies at a depth of 0.0 Å for Si and 0.0 Å for Co", "note": "The lattice lengths are the unstrained crystal's, and the bare levels the strained film's.", "bare_work_function_eV": 4.62}, "fit": "1 cell of CoSi(100) on 2 of TaC(100), with [001] along [001], in 19.8 Å² and 48 atoms; the film is strained by +1.8% and +1.8% in the plane and −1.1% along its normal", "values": {"work_of_separation_J_per_m2": 2.91, "shortest_distance_across_A": 1.97, "contact_potential_eV": 1.03}, "standard_errors": {}, "definitions": {"work_of_separation_J_per_m2": "The energy to part the interface into two relaxed slabs, with the film still strained.", "shortest_distance_across_A": "The shortest distance between an atom of the substrate and one of the film.", "contact_potential_eV": "The film's work function less the substrate's, on the bare faces that join."}, "search": ["the learned potential PET-MAD, with D3's dispersion, relaxed 32 placings, and has a work of separation of 3.27 J/m² for this one", "TaC ends, before relaxing and in one cell of its face, in TaC, TaC at 2.2 Å", "CoSi ends, before relaxing and in one cell of its face, in CoSi, CoSi at 0.9 Å, CoSi at 2.2 Å", "CoSi is chiral, and the search may have laid it in either hand"], "other_endings": [], "bonding": "shortest distance across 1.97 Å (Co–C, the film's atom first); contacts within 1.17 times their covalent radii and 0.7 Å of both atoms' shortest: Co–C 5.0 per nm² at 1.97 Å, Si–C 5.0 per nm² at 2.08 Å, Si–Ta 10.1 per nm² at 2.62–2.91 Å, Co–Ta 10.1 per nm² at 2.64–2.98 Å", "structure": {"cell_A": [[3.15, 3.15, 0.0], [-3.15, 3.15, 0.0], [0.0, 0.0, 38.4]], "symbols": "Ta C Ta C Ta C Ta C Ta C Ta C Ta C Ta C Ta C Ta C Ta C Ta C Co Si Si Co Co Si Si Co Co Si Si Co Co Si Si Co Co Si Si Co Co Si Si Co", "substrate_atoms": 24, "positions_from_the_learned_potential_A": [[-1.57, 4.73, 7.08], [0.0, 3.15, 6.86], [-3.15, 3.15, 9.22], [-1.57, 4.73, 9.14], [1.58, 1.58, 11.39], [-0.0, 3.15, 11.39], [-3.14, 3.15, 13.61], [1.57, 1.58, 13.61], [-1.58, 4.71, 15.83], [-0.0, 6.29, 15.85], [3.12, 3.12, 18.01], [-1.58, 4.71, 18.12], [-1.57, 1.58, 7.08], [-3.15, 3.15, 6.86], [0.0, 3.15, 9.22], [-1.57, 1.58, 9.14], [1.58, 4.73, 11.39], [3.15, 3.15, 11.39], [-0.01, 3.15, 13.61], [1.58, 4.72, 13.6], [-1.56, 1.6, 15.8], [0.02, 3.16, 15.83], [0.03, 3.17, 17.95], [-1.56, 1.59, 18.03], [1.08, 2.93, 31.48], [0.08, 5.06, 31.54], [-0.54, 1.39, 30.92], [-1.48, 3.54, 30.7], [2.63, 2.65, 29.43], [0.45, 3.57, 29.43], [-2.12, 4.16, 28.64], [-1.21, 1.98, 28.56], [1.03, 2.9, 27.32], [0.05, 5.14, 27.28], [-0.53, 1.41, 26.47], [-1.44, 3.57, 26.43], [2.62, 2.66, 25.17], [0.46, 3.58, 25.13], [-2.11, 4.15, 24.32], [-1.2, 1.99, 24.27], [1.03, 2.89, 23.04], [0.06, 5.14, 22.99], [-0.55, 1.42, 22.17], [-1.42, 3.57, 22.12], [2.65, 2.7, 20.93], [0.44, 3.54, 20.78], [1.1, 1.15, 20.05], [-1.24, 1.97, 19.95]], "relaxed_positions_A": [[-1.57, 4.73, 7.08], [0.0, 3.15, 6.86], [-3.15, 3.15, 9.22], [-1.57, 4.73, 9.14], [1.58, 1.58, 11.39], [0.0, 3.15, 11.39], [-3.15, 3.15, 13.65], [1.58, 1.58, 13.62], [-1.58, 4.72, 15.86], [0.01, 6.31, 15.88], [3.14, 3.13, 18.07], [-1.57, 4.73, 18.15], [-1.57, 1.58, 7.08], [-3.15, 3.15, 6.86], [0.0, 3.15, 9.22], [-1.57, 1.58, 9.14], [1.58, 4.73, 11.39], [3.15, 3.15, 11.39], [0.0, 3.15, 13.65], [1.58, 4.73, 13.62], [-1.57, 1.58, 15.84], [-0.0, 3.15, 15.87], [0.03, 3.18, 18.01], [-1.56, 1.59, 18.07], [1.07, 2.92, 31.57], [0.07, 5.04, 31.64], [-0.55, 1.38, 31.02], [-1.49, 3.53, 30.79], [2.62, 2.64, 29.52], [0.44, 3.55, 29.53], [-2.13, 4.15, 28.73], [-1.22, 1.97, 28.65], [1.02, 2.88, 27.42], [0.04, 5.12, 27.37], [-0.55, 1.4, 26.57], [-1.46, 3.56, 26.52], [2.61, 2.65, 25.27], [0.44, 3.56, 25.22], [-2.12, 4.15, 24.41], [-1.21, 1.98, 24.37], [1.02, 2.89, 23.1], [0.05, 5.13, 23.06], [-0.56, 1.4, 22.25], [-1.45, 3.55, 22.2], [2.63, 2.69, 20.97], [0.44, 3.54, 20.87], [1.1, 1.16, 20.13], [-1.24, 1.96, 19.98]], "largest_force_eV_per_A": 0.03}, "run_times": ["structure search with the learned potential PET-MAD and D3 (48 atoms): 80 s on 16 vCPUs (AMD EPYC).", "r²SCAN+rVV10 relaxation of a slab in our DFT code, 3 runs (24 to 48 atoms): 62 to 249 s each on 16 vCPUs (Intel Xeon).", "r²SCAN+rVV10 single point of a slab in our DFT code, 3 runs (24 to 48 atoms): 27 to 71 s each on 16 vCPUs (AMD EPYC, Intel Xeon)."]}